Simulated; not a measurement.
{"formula": "Ba8Au2Ga", "space_group": "Cm", "property": "magnetic ground state among collinear orders", "method": {"name": "r²SCAN", "program": "dft", "known_error": "On metals with no moment on V to Ni or in an f shell in our tests, it told rightly whether a magnet has a net moment or is an antiferromagnet in 4 of 7, gave moments to 7 of 18 that have no magnetic order, and made weak magnets' moments several times too large. Its competing phases and elements may have used any of our builds. Put on one zero, their energies agreed within 0.13 meV per atom in nine of ten, but about one magnetic run in fifty ended in another state."}, "notes": ["The moments are spins alone, and a site's is that within a sphere whose radius is about 0.4 of its atom's shortest bond.", "A label such as Ba3 counts that element's sites, in the structure's order.", "The values with spin–orbit coupling rest on a further run, with no atom moved and the spins started along c. All the others leave it out.", "The polarisation is averaged over about 0.1 eV.", "r²SCAN can give a metal moments that are too large, or that the real one lacks, and can choose the wrong order."], "caution": "Some of these results are doubtful; see the notes after them.", "structure": {"cell": {"a": 9.991, "b": 14.013, "c": 7.933, "beta": 106.61}, "sites": [["Ba", "2a", 0, 0, 0], ["Ba", "2a", 0.276, 0, 0.5781], ["Ba", "4b", 0.1307, 0.3126, 0.7577], ["Ba", "4b", 0.3429, 0.3631, 0.3919], ["Ba", "4b", 0.4239, 0.1468, 0.1361], ["Au", "4b", 0.1415, 0.1773, 0.2982], ["Ga", "2a", 0.6586, 0, 0.0354]], "relaxed_in": "r²SCAN", "starting_structure": "a calculated one from the Alexandria database"}, "values": {"magnetic_order": "ferrimagnetic", "kind_of_order_is_decided_in_this_method": true, "net_moment_μB_per_formula_unit": 0.36, "magnetisation_T": 0.008, "site_moments_μB": {"Ba3": 0.06, "Ga": -0.09}, "spin_polarisation_at_fermi_level_percent": 24, "with_spin_orbit": {"net_spin_moment_μB_per_formula_unit": 0.51}, "without_it_on_the_same_k_points": {"net_spin_moment_μB_per_formula_unit": 0.52}, "list_of_orders": [{"order": "weak moments", "energy_meV_per_magnetic_atom": 0}, {"order": "no moments", "energy_meV_per_magnetic_atom": 47}]}, "ground_state": {"method": "r²SCAN", "program": "dft", "energy_above_hull_meV_per_atom": 79}, "notes_on_the_results": {"notes": ["By their coarse meshes of k-points, the list's energies can be several meV off.", "Spins are opposed in all of the Ba3–Ga pairs at 3.39 Å.", "This is the lowest state found from two collinear starts. The list's distances and energies, per magnetic atom, are from rougher runs with fewer k-points, on the structure relaxed from parallel spins. With the two compared states relaxed and with the full k-points, the best other state whose large spins aren't parallel, which has no moments, lies 41 meV per magnetic atom higher. The atoms that count as magnetic here are 1/4 of the Ba and all of the Ga.", "Its states at the Fermi level have no value with spin–orbit coupling, since the ground state and the further runs with it and without it don't all have the same net moment, which may or may not be the coupling's doing."]}}